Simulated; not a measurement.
{"formula": "ZrO2", "space_group": "P2_1/c", "property": "a dopant's or impurity's charge states, levels and formation energy", "of": {"defect": "P on Zr's site"}, "series": ["Guests on Zr's site in ZrO2 (P2_1/c)", "P on Zr's site in different crystals"], "results": {"r²SCAN": {"method": {"name": "r²SCAN supercell at one k-point, searched from several starting structures in PBEsol, corrected for its size, and set against HSE06's band edges, with the energies of the states that are stable or nearly so from a larger supercell of 144 atoms", "program": "VASP 6.6.1 for the supercells and the alignment of the band edges, and our DFT code for the host's permittivities, gap in HSE06 and competing phases, with our own scripts for the search, the relaxations and the size correction", "known_error": "As it's run here, 16 levels of single donors were 0.12 eV from measured ones on average, or 39% of their mean depth. It gave no value for 4 more, which may be the harder ones. The tests of the method as it's run here weren't blind: the calculation, and our rules for which values count, were refined after results on those cases had been seen, though nothing was fitted to them. With earlier builds and no larger supercell, a blind test missed our pass mark on 20 donors, whose depths were 0.15 eV from measured ones on average (75% of the mean depth). Formation energies were checked only for 8 interstitial 3d metals in Si, and were 0.43 eV (16%) from measured ones on average, and mostly too low.", "formation_energies": "They are VASP's, all raised by 0.01 eV, which is our DFT code's difference from it on single points at a charge of +1, each with its own elements. That is because VASP's PAW files here are lighter."}, "values": {"host_band_gap_in_HSE06_eV": 5.21, "transition_levels": [{"charges": "+1/-1", "above_valence_band_eV": 3.22, "below_conduction_band_eV": 1.99}], "formation_energy_with_fermi_level_at_valence_band_top_eV": {"+1": -0.47, "0": 3.17, "-1": 5.96}, "formation_energy_with_fermi_level_in_mid_gap_eV": 2.13, "growth_for_these_energies": {"favours_the_defect": "most", "chemical_potentials_from_elements_at_0_K_eV": {"P": 0.0, "Zr": -4.18}, "in_equilibrium_with": ["elemental P", "solid Zr₂O(PO₄)₂ from the Materials Project"]}}, "bader_charges": {"method": "Bader's partition of r²SCAN's density in our DFT code, on VASP's structures and spins, in units of e. They are usually much smaller than formal charges.", "by_the_cell's_charge": {"+1": {"guest": 3.85, "atom_that_it_replaces": 2.69, "nearest_neighbours": [{"element": "O", "count": 4, "mean_charge": -1.53, "in_the_perfect_crystal": -1.33}]}, "−1": {"guest": 2.33, "atom_that_it_replaces": 2.69, "nearest_neighbours": [{"element": "O", "count": 3, "mean_charge": -1.48, "in_the_perfect_crystal": -1.32}]}}}, "second_code": {"method": "Our DFT code repeated the stable states in r²SCAN as single points on VASP's structures and spins, with its own PAW files and its own energies of the elements. It then searched each for a lower electronic state, with the spin free and the atoms held. The structures, the band edges, any change in a larger supercell and any hydrogen-like estimate are taken from the first calculation, so those aren't checked.", "levels_above_valence_band": {"(+1/−1)": {"VASP_eV": 3.22, "dft_eV": 3.21, "difference_as_percent_of_the_gap": -0.1}}, "formation_energy_from_the_elements_in_mid_gap": {"VASP_eV": 6.31, "dft_eV": 6.32, "difference_as_percent": 0.2}, "search_by_charge": {"+1": "It found no state more than 0.05 eV lower.", "−1": "It found no state more than 0.05 eV lower."}}}, "HSE06": {"method": {"name": "HSE06 supercell at one k-point, with the atoms relaxed from where r²SCAN left them after a search in PBEsol, and corrected for its size, with r²SCAN's changes of energy in a larger supercell of 144 atoms", "program": "Our DFT code, after the semilocal runs in VASP 6.6.1, with our own scripts for the search, the relaxations and the size correction", "known_error": "As it's run here, 19 levels of single donors were 0.10 eV from measured ones on average, or 32% of their mean depth. It gave no value for 1 more, which may be the harder ones. The tests of the method as it's run here weren't blind: the calculation, and our rules for which values count, were refined after results on those cases had been seen, though nothing was fitted to them. With an earlier build of VASP, no larger supercell and the atoms held, a blind test missed our pass mark on 20 donors, whose depths were 0.13 eV from measured ones on average (59% of the mean depth)."}, "values": {"host_band_gap_eV": 5.29, "transition_levels": [{"charges": "+1/-1", "above_valence_band_eV": 3.29, "below_conduction_band_eV": 2.0}]}}, "DD-RSH-CAM": {"method": {"name": "DD-RSH-CAM supercell at one k-point, with the atoms relaxed from where r²SCAN left them after a search in PBEsol, and corrected for its size, with r²SCAN's changes of energy in a larger supercell of 144 atoms", "program": "Our DFT code, after the semilocal runs in VASP 6.6.1, with our own scripts for the search, the relaxations and the size correction", "known_error": "As it's run here, 20 levels of single donors were 0.15 eV from measured ones on average, or 50% of their mean depth, and mostly too deep. The tests of the method as it's run here weren't blind: the calculation, and our rules for which values count, were refined after results on those cases had been seen, though nothing was fitted to them. With an earlier build of VASP, no larger supercell and the atoms held, a blind test missed our pass mark on 17 donors, whose depths were 0.19 eV from measured ones on average (79% of the mean depth)."}, "values": {"host_band_gap_eV": 6.33, "transition_levels": [{"charges": "+1/-1", "above_valence_band_eV": 4.04, "below_conduction_band_eV": 2.29}]}}}, "formation_energy_from_the_elements_in_mid_gap": {"about": "The guest comes from its element at 0 K, and any atom that it replaces returns to its own, so no compound limits their chemical potentials. The Fermi level is in the middle of HSE06's gap, and each method has its own lowest charge there. The elements have r²SCAN's structures and magnetic orders in each method, but for weak moments and moves worth under 0.05 eV, and any change that r²SCAN found in a larger supercell is added in each. Unless it's noted otherwise, the r²SCAN and rev-vdW-DF2 values are VASP's, shifted by our DFT code's difference from it on single points in r²SCAN. The HSE06 value comes from the same code and supercells as its levels, with no dispersion forces. The rev-vdW-DF2 value comes from single points in VASP on r²SCAN's structures and spins, at each charge within 0.5 eV of the lowest in r²SCAN. HSE06's and rev-vdW-DF2's formation energies haven't been checked against measurements. HSE06's value rests on elemental Zr, and a hybrid is poorly suited to a metal with partly filled d bands.", "r²SCAN": {"program": "VASP, shifted towards our DFT code", "charge": 1, "energy_eV": 6.32}, "HSE06": {"program": "our DFT code", "charge": 1, "energy_eV": 6.01, "by_charge_with_fermi_level_at_valence_band_top_eV": {"+1": 3.37, "−1": 9.95}}, "rev-vdW-DF2": {"program": "VASP, shifted towards our DFT code", "charge": 1, "energy_eV": 6.4}, "agreement": {"on_the_sign": "they agree", "spread_eV": 0.39, "spread_as_percent_of_the_mean_size": 6}}, "explaining_quantities": {"about": "These are for the first supercell, and the charges that came out stable, except those whose energy is only an estimate. Each functional relaxes from the last one's structure, and stops once it's predicted to gain under 8 meV more (16 in r²SCAN, after its first step), so distances may be a few hundredths of an Å off its own minimum, or still the last one's. One k-point can split bonds that should be equal, by as much as 6% for a soft centre in a narrow gap, and so a splitting of that size doesn't show a real distortion. A guest's move off its site may be false too. Orbitals are Kohn–Sham ones at the supercell's one k-point, which misses the band edges, and count from that functional's own valence-band top with no correction for the cell's charge, so they aren't transition levels. The nearest atoms needn't all be bonded.", "host_band_edges_on_r²SCAN's_structure_with_the_mean_potentials_aligned": {"r²SCAN": {"valence_band_top_eV": 0.0, "conduction_band_bottom_eV": 4.15}, "HSE06": {"valence_band_top_eV": -0.7, "conduction_band_bottom_eV": 4.51}}, "host_static_permittivity_in_r²SCAN_principal_values": [16.5, 21.0, 22.8], "r²SCAN": {"moments_and_shares": "within VASP's atomic spheres", "nearest_atoms_of_the_replaced_atom_Å": {"O": [2.06, 2.07, 2.15, 2.16, 2.17, 2.26, 2.26]}, "by_charge": {"+1": {"nearest_atoms_Å": {"O": [1.54, 1.56, 1.56, 1.6, 2.95, 3.01], "Zr": [3.01]}, "guest_off_its_site_Å": 0.67, "largest_move_of_a_host_atom_Å": 0.91, "the_cell's_moment_μB": 0, "highest_filled_orbital": {"eV": -0.03, "percent_on_the_guest": 0}, "lowest_empty_orbital": {"eV": 4.35, "percent_on_the_guest": 0}}, "-1": {"nearest_atoms_Å": {"O": [1.64, 1.66, 1.7, 2.74, 2.79, 2.81, 2.84]}, "guest_off_its_site_Å": 0.59, "largest_move_of_a_host_atom_Å": 0.29, "the_cell's_moment_μB": 0, "highest_filled_orbital": {"eV": 1.49, "percent_on_the_guest": 39}, "lowest_empty_orbital": {"eV": 4.35, "percent_on_the_guest": 0}}}}, "HSE06": {"moments_and_shares": "Hirshfeld's and Voronoi's, in our DFT code", "nearest_atoms_of_the_replaced_atom_Å": {"O": [2.06, 2.06, 2.15, 2.15, 2.17, 2.26, 2.27]}, "by_charge": {"+1": {"nearest_atoms_Å": {"O": [1.53, 1.55, 1.55, 1.59, 3.0, 3.03], "Zr": [2.99]}, "guest_off_its_site_Å": 0.68, "largest_move_of_a_host_atom_Å": 0.95, "the_cell's_moment_μB": 0, "highest_filled_orbital": {"eV": -0.05, "percent_on_the_guest": 0}, "lowest_empty_orbital": {"eV": 5.5, "percent_on_the_guest": 0}}, "-1": {"nearest_atoms_Å": {"O": [1.63, 1.65, 1.68, 2.77, 2.86, 2.87, 2.87]}, "guest_off_its_site_Å": 0.61, "largest_move_of_a_host_atom_Å": 0.31, "the_cell's_moment_μB": 0, "highest_filled_orbital": {"eV": 1.69, "percent_on_the_guest": 45}, "lowest_empty_orbital": {"eV": 5.5, "percent_on_the_guest": 0}}}}, "DD-RSH-CAM": {"moments_and_shares": "Hirshfeld's and Voronoi's, in our DFT code", "nearest_atoms_of_the_replaced_atom_Å": {"O": [2.05, 2.07, 2.14, 2.14, 2.16, 2.27, 2.29]}, "by_charge": {"+1": {"nearest_atoms_Å": {"O": [1.51, 1.54, 1.54, 1.57, 3.05, 3.05], "Zr": [2.98]}, "guest_off_its_site_Å": 0.7, "largest_move_of_a_host_atom_Å": 0.99, "the_cell's_moment_μB": 0, "highest_filled_orbital": {"eV": -0.05, "percent_on_the_guest": 0}, "lowest_empty_orbital": {"eV": 6.53, "percent_on_the_guest": 0}}, "-1": {"nearest_atoms_Å": {"O": [1.62, 1.64, 1.66, 2.8, 2.9, 2.92, 2.93]}, "guest_off_its_site_Å": 0.64, "largest_move_of_a_host_atom_Å": 0.34, "the_cell's_moment_μB": 0, "highest_filled_orbital": {"eV": 2.0, "percent_on_the_guest": 48}, "lowest_empty_orbital": {"eV": 6.54, "percent_on_the_guest": 0}}}}}, "structure": {"host": {"relaxed_in": "r²SCAN", "relaxed_by": "our DFT code", "cell": {"a": 5.153, "b": 5.225, "c": 5.33, "beta": 99.41}, "sites": [["Zr", "4e", 0.2239, 0.0421, 0.2903], ["O", "4e", 0.0504, 0.7427, 0.5221], ["O", "4e", 0.4311, 0.167, 0.6554]], "starting_structure": "a measured one from the Crystallography Open Database"}, "defect_in_r²SCAN": {"supercell_vectors_Å": [[6.014, -5.225, -5.27], [6.014, 5.225, -5.27], [3.43, 0.0, 10.51]], "the_16_nearest_atoms_from_the_guest_by_charge_Å": {"+1": [["O", -1.03, -0.81, -0.81], ["O", 1.23, -0.93, 0.22], ["O", 0.46, 1.31, -0.71], ["O", -0.08, 0.48, 1.53], ["O", -1.95, -1.7, 1.42], ["Zr", 1.89, -0.41, 2.3], ["O", -2.48, 1.25, 1.16], ["O", -1.96, 1.36, -1.84], ["O", 2.9, 1.16, 1.03], ["O", 1.52, -1.95, -2.29], ["Zr", -0.28, 2.24, -2.67], ["Zr", 2.29, 2.66, -0.37], ["O", 0.97, 0.71, -3.32], ["O", 0.62, -1.88, 2.94], ["Zr", 2.31, -2.67, -0.42], ["Zr", -1.18, 2.17, 2.58]], "-1": [["O", 0.67, 1.26, -0.81], ["O", 1.29, -1.04, 0.08], ["O", 0.29, 0.56, 1.57], ["O", -2.3, 1.08, 1.03], ["O", -1.29, -1.78, -1.72], ["O", -1.78, -1.84, 1.15], ["O", -1.8, 1.02, -1.95], ["Zr", 2.03, -0.6, 2.09], ["O", 3.06, 0.99, 0.83], ["Zr", -1.05, 2.01, 2.47], ["Zr", -0.16, 1.99, -2.8], ["O", 0.76, -2.07, 2.72], ["Zr", 2.42, 2.49, -0.57], ["Zr", -2.73, 2.36, -0.55], ["O", 1.63, -2.15, -2.49], ["O", 1.08, 0.48, -3.49]]}}}, "notes": {"on all the methods": ["Charges from +1 to −1 were calculated, in a supercell of 72 atoms whose images lie 9.6 Å apart. There, at one mean-value k-point, away from Γ, VASP relaxed 63 defect structures with PBEsol, and then, with r²SCAN, the best at each charge that the defect held. A relaxation stops, often at its first step in the second functional, once it is predicted to gain under 4 meV more in the first or 8 meV in the second (16 after its first step), and that gain is counted. One that runs out of steps may have up to 50 meV left. The size correction (after Kumagai and Oba) uses a static permittivity of 17 to 23 by axis. Of the structures in PBEsol, 36 began from random distortions, at charges of +1, 0 and −1. Where PBEsol left other forms near the best there, the lowest few were relaxed in r²SCAN too. Last, four in PBEsol began from the best structure of a nearby charge. That stage found no clearly lower state that is counted.", "Only the nearest neighbours are listed, so longer bonds may be left out.", "Every value leaves out spin–orbit coupling, which in r²SCAN hardly changes the host's gap.", "The host was relaxed with its symmetry kept. On a coarser k-mesh that both codes took, VASP's gap with the supercell's PAW files differs from our DFT code's in HSE06 by +0.003 eV (+0.1%), and in DD-RSH-CAM by +0.014 eV (+0.2%).", "DD-RSH-CAM's share of exact exchange comes from the electronic permittivity in r²SCAN, and wasn't made self-consistent. Fitted to the screening in the random-phase approximation on r²SCAN's bands, its inverse range is 1.47 Å⁻¹.", "The search can still miss a lower structure. In 91 settled defects of a random sample, twelve further random starting structures at each charge that they held lowered the least energy at some Fermi level by over 0.1 eV in 11, in r²SCAN's first supercell. The median of those falls was 0.4 eV (17% of the gap), and the largest 1.9 eV. Counting unstable charges too, 27 of 424 states fell by over 0.1 eV. This record's values include no such further random structures.", "To scale any error here, 0.1 eV is 1.9% of this crystal's gap in HSE06. The tests and other runs of ours that the methods' notes cite mostly used earlier builds of the programs."], "on r²SCAN": ["Aligned by the mean electrostatic potential, HSE06's valence-band top lies 0.70 eV below r²SCAN's, and its conduction-band bottom 0.36 eV above r²SCAN's, whose gap is 4.15 eV with the supercell's settings. Unless it is said below, a deep level stays put while those edges move, so its depth changes by that edge's shift.", "With r²SCAN, VASP also relaxed the states that are stable or nearly so in a larger supercell, of 144 atoms whose images lie 12.5 Å apart, and corrected them likewise. That changed their energies by +0.16 eV at +1, +0.04 eV at 0 and +0.06 eV at −1. The results include those changes, while the structures and the relaxation that follows a capture are the first cell's. Any other charge takes the change of the nearest one that was repeated. Counting from the valence-band top, the first cell alone gave (+1/−1) at 3.27 eV. A still larger cell might move the formation energy by up to as much again, either way.", "The level (+1/−1) takes more than one electron at once (negative U), and there the charge 0 lies 0.42 eV higher.", "At a charge of +1, it has 4 O at 1.54 to 1.60 Å, where Zr had 7 O at 2.05 to 2.27 Å (of which 3 O are now 2.95 to 3.01 Å away), and lies 0.7 Å off the site, and one O atom has moved 0.9 Å towards the defect's site. At a charge of −1, it has 3 O at 1.64 to 1.70 Å, where Zr had 7 O at 2.05 to 2.27 Å (of which 4 O are now 2.74 to 2.84 Å away), and lies 0.6 Å off the site.", "At a charge of −1 the defect can capture a hole from the valence-band top, which frees 2.80 eV. Of that relaxation, 0.31 eV is the correction for the cell's size, mostly for the ions' polarisation beyond it. The motion and its forces are only those within the cell. By the forces that set off that motion, the phonons' mean energy is 74 meV, and so the Huang–Rhys factor is 16. That makes the band 0.70 eV wide at half its height in the cold, and 0.74 eV at 300 K. The two states' parabolas cross 0.56 eV up, which is the classical barrier to capture without light. Any error in HSE06's gap passes into these energies. This capture is at the level (0/−1), 2.80 eV above the valence-band top and 2.41 eV below the conduction-band bottom. That isn't among the levels above, since the state at a charge of 0 misses being stable by 0.42 eV where it comes nearest. In that state, with one unpaired electron and 48% of the atoms' spin on one P, it has 3 O at 1.55 to 1.58 Å, where Zr had 7 O at 2.05 to 2.27 Å (of which 4 O are now 2.69 to 2.93 Å away), and lies 0.7 Å off the site. Stiff modes rule the phonons' mean energy, so the Huang–Rhys factor is a lower bound. The hole is taken from its band's edge, though by this method it first traps itself in this crystal, by 0.38 eV, which would lower the zero-phonon line by as much. In our tests of an earlier version of this method in GaN, emission peaks were 0.15 to 0.9 eV too low, or 4 to 26% of its gap.", "O₂ is taken as no richer than at 1000 K and 1 bar, and all else is at 0 K. With the Fermi level less than 0.47 eV above the valence-band top its energy is below zero, so it would form until it had pushed the Fermi level back.", "HSE06 often makes so wide a gap too narrow, by a few tenths of an eV or, in the widest, by over 2 eV, so levels may lie further from one edge or both than is given, and one just inside the true gap may be missed. The edges' error also passes into the formation energies of charged states, and of those with a shallow or localised carrier.", "The chemical potentials rest on energies at 0 K in r²SCAN, by our DFT code, of the elements, the host and any competing phases, each relaxed within its symmetry and searched for lower magnetic states in small cells. Those phases were picked from lists of known and predicted crystals by earlier calculations and learned potentials' estimates, so one may have been missed. Unmeasured cells that seem to be only the host with a little of the guest weren't counted."], "on HSE06": ["Our DFT code then relaxed the perfect cell and three of the defect's structures in HSE06, on the same lattice. The perfect cell's atoms moved by up to 0.01 Å, which gained 0.04 eV, and the defect's structures were given the same moves beforehand. The valence-band top and the gap of 5.29 eV are HSE06's by our DFT code for the crystal's own cell, whose atoms were relaxed likewise, but on a k-mesh and with its symmetry kept. That widened the gap by 0.08 eV.", "At each structure's end our DFT code searched for a lower electronic state, with the net spin free. The atoms were held in that search, so it can miss a state that is lower only once they have moved. For the states that count it found none more than 0.03 eV lower.", "With r²SCAN, VASP also relaxed the states that are stable or nearly so in a larger supercell, of 144 atoms whose images lie 12.5 Å apart, and corrected them likewise. That changed their energies by +0.16 eV at +1, +0.04 eV at 0 and +0.06 eV at −1. HSE06 wasn't run in that cell, and its energies at those charges are given the same changes. Any other charge takes the change of the nearest one that was repeated.", "As the Fermi level rises through the gap, the defect's charge goes from +1 to −1. (+1/−1) lies 3.29 eV above the valence-band top and 2.00 eV below the conduction-band bottom. It takes more than one electron at once (negative U), and there the charge 0 lies 0.59 eV higher.", "Counting from the valence-band top, the study from r²SCAN's energies, in HSE06's gap of 5.21 eV on r²SCAN's structure, has (+1/−1) at 3.22 eV.", "At a charge of +1, it has 4 O at 1.53 to 1.59 Å, where Zr had 7 O at 2.05 to 2.27 Å (of which 3 O are now 3.00 to 3.04 Å away), and lies 0.7 Å off the site, and one O atom has moved 0.9 Å towards the defect's site. At a charge of −1, it has 3 O at 1.63 to 1.68 Å, where Zr had 7 O at 2.05 to 2.27 Å (of which 4 O are now 2.77 to 2.87 Å away), and lies 0.6 Å off the site.", "The defect's own relaxation in HSE06 gained 0.04 eV at +1, 0.04 eV at 0 and 0.03 eV at −1.", "HSE06 often makes so wide a gap too narrow, by a few tenths of an eV or, in the widest, by over 2 eV, so levels may lie further from one edge or both than is given, and one just inside the true gap may be missed."], "on DD-RSH-CAM": ["Our DFT code then relaxed the perfect cell and three of the defect's structures in DD-RSH-CAM, on the same lattice. The perfect cell's atoms moved by up to 0.06 Å, which gained 0.17 eV, and the defect's structures were given the same moves beforehand. The valence-band top and the gap of 6.33 eV are DD-RSH-CAM's by our DFT code for the crystal's own cell, whose atoms were relaxed likewise, but on a k-mesh and with its symmetry kept. That widened the gap by 0.17 eV. DD-RSH-CAM's share of exact exchange falls from 100% at short range to 21% at long range, which is the inverse of the crystal's electronic permittivity, and is half way between at 0.3 Å. Where a band edge is made of d levels whose shell isn't full, DD-RSH-CAM's gap can be far too wide: by 1 to 3 eV in the monoxides from MnO to NiO (Liu et al., 2020, J. Phys.: Condens. Matter 32, 015502). In our tests it is 0.7 eV too wide in TiO₂, whose shell is empty, and in LiCoO₂, whose cobalt has no moment, it is 6.5 eV where HSE06 gives 4.2.", "At each structure's end our DFT code searched for a lower electronic state, with the net spin free. The atoms were held in that search, so it can miss a state that is lower only once they have moved. For the states that count it found none more than 0.03 eV lower.", "With r²SCAN, VASP also relaxed the states that are stable or nearly so in a larger supercell, of 144 atoms whose images lie 12.5 Å apart, and corrected them likewise. That changed their energies by +0.16 eV at +1, +0.04 eV at 0 and +0.06 eV at −1. DD-RSH-CAM wasn't run in that cell, and its energies at those charges are given the same changes. Any other charge takes the change of the nearest one that was repeated.", "As the Fermi level rises through the gap, the defect's charge goes from +1 to −1. (+1/−1) lies 4.04 eV above the valence-band top and 2.29 eV below the conduction-band bottom. It takes more than one electron at once (negative U), and there the charge 0 lies 0.61 eV higher.", "Counting from the valence-band top, the study from r²SCAN's energies, in HSE06's gap of 5.2 eV, has (+1/−1) at 3.22 eV. That puts (+1/−1) 1.99 eV below HSE06's conduction-band bottom.", "At a charge of +1, it has 4 O at 1.51 to 1.57 Å, where Zr had 7 O at 2.05 to 2.30 Å (of which 3 O are now 3.05 Å away), and lies 0.7 Å off the site, and one O atom has moved 1.0 Å towards the defect's site.", "The defect's own relaxation in DD-RSH-CAM gained 0.13 eV at +1, 0.11 eV at 0 and 0.09 eV at −1."]}, "run_times": ["HSE06 single point, with a search for lower states, in our DFT code (72 atoms): 295 s on 8 vCPUs (AMD EPYC).", "HSE06 relaxation, with a search for lower states, in our DFT code (72 atoms): 188 s on 8 vCPUs (AMD EPYC).", "HSE06 band edges of the host in our DFT code (12 atoms): 12 s on 16 vCPUs (AMD EPYC).", "HSE06 relaxation of the host's own cell in our DFT code (12 atoms): 41 s on 8 vCPUs (AMD EPYC).", "HSE06 band edges of the host in our DFT code (12 atoms): 31 s on 8 vCPUs (Intel Xeon).", "HSE06 relaxation, with a search for lower states, in our DFT code, 3 runs (72 atoms): 16 to 18 s each on one H200.", "DD-RSH-CAM single point, with a search for lower states, in our DFT code (72 atoms): 439 s on 8 vCPUs (AMD EPYC).", "DD-RSH-CAM relaxation, with a search for lower states, in our DFT code (72 atoms): 479 s on 8 vCPUs (AMD EPYC).", "DD-RSH-CAM band edges of the host in our DFT code (12 atoms): 20 s on 16 vCPUs (AMD EPYC).", "DD-RSH-CAM relaxation of the host's own cell in our DFT code (12 atoms): 230 s on 8 vCPUs (Intel Xeon).", "DD-RSH-CAM band edges of the host in our DFT code (12 atoms): 51 s on 8 vCPUs (AMD EPYC).", "DD-RSH-CAM relaxation, with a search for lower states, in our DFT code, 3 runs (72 atoms): 24 to 32 s each on one H200.", "HSE06 single point of a reference in our DFT code, 2 runs (2 to 4 atoms): 20 to 41 s each on 8 vCPUs (AMD EPYC).", "r²SCAN single point, with a search for lower states, in our DFT code, 3 runs (72 atoms): 34 to 36 s each on 8 vCPUs (AMD EPYC).", "r²SCAN single point of a reference in our DFT code, 2 runs (2 to 4 atoms): 3 to 8 s each on 8 vCPUs (AMD EPYC)."]}